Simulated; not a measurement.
{"formula": "Ba2In3Ge", "space_group": "Pmm2", "property": "Bader charges", "method": {"name": "r²SCAN, with Bader's analysis of the density", "program": "our DFT code", "known_error": "In our tests on over 100 crystals, our DFT code's and VASP's mean charges of an element differed by 0.01 e in the median, and by about 0.3 e at most, in perchlorates, where our DFT code's match a calculation with all the electrons."}, "notes": ["Sites are numbered by element in the order of the structure's list, and are given only where an element's atoms differ by 0.05 e or more.", "A Bader charge is not an oxidation state: in a salt it's usually smaller, and in an alloy it also counts how the atoms share the space.", "Our own script averages the atoms' charges, and gives any maximum of the density on a bond between two like atoms of a non-metal or metalloid to those atoms.", "Electrons between the atoms, as in an electride, count as an atom's unless the density has a maximum there."], "structure": {"cell": {"a": 4.785, "b": 5.159, "c": 8.237}, "sites": [["Ba", "1a", 0, 0, 0], ["Ba", "1c", 0.5, 0, 0.4814], ["In", "1b", 0, 0.5, 0.3199], ["In", "1b", 0, 0.5, 0.6614], ["In", "1d", 0.5, 0.5, 0.8314], ["Ge", "1d", 0.5, 0.5, 0.1564]], "relaxed_in": "r²SCAN", "starting_structure": "a calculated one from the Alexandria database"}, "values": {"mean_charges_e": {"Ba": 1.26, "In": -0.51, "Ge": -1.0}, "charges_of_unlike_sites_e": {"In1": -0.42, "In2": -0.62, "In3": -0.48}, "mean_basin_volumes_Å3": {"Ba": 31.1, "In": 35.5, "Ge": 34.7}}, "ground_state": {"method": "r²SCAN", "program": "our DFT code", "energy_above_hull_meV_per_atom": 45, "magnetic_order": "none"}, "run_times": {"this_property": ["Our DFT code, r²SCAN single point with Bader charges (6 atoms, 432 k-points): 26 s on 4 vCPUs (AMD EPYC)."]}}